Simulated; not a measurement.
{"formula": "CaCu3Ga2Nb2O12", "space_group": "Pn-3", "property": "Bader charges", "method": {"name": "r²SCAN+U (U = 3 eV on Cu), with Bader's analysis of the density", "program": "our DFT code", "known_error": "In our tests on over 100 crystals, our DFT code's and VASP's mean charges of an element differed by 0.01 e in the median, and by about 0.3 e at most, in perchlorates, where our DFT code's match a calculation with all the electrons."}, "notes": ["A Bader charge is not an oxidation state: in a salt it's usually smaller, and in an alloy it also counts how the atoms share the space.", "Our own script averages the atoms' charges, and gives any maximum of the density on a bond between two like atoms of a non-metal or metalloid to those atoms.", "The remaining notes are on the crystal's structure and ground state.", "In our tests on ten oxides and oxychlorides of divalent Cu, the gap in r²SCAN with a U missed measured ones by 0.4 eV on average, and was from 1.0 too narrow to 0.4 too wide.", "r²SCAN+U can choose the wrong magnetic order, or give one to a crystal that really has none."], "caution": "The crystal's structure or ground state is in some doubt; see the notes after the results.", "values": {"mean_charges_e": {"Ca": 1.61, "Cu": 1.22, "Ga": 2.04, "Nb": 2.87, "O": -1.26}, "mean_basin_volumes_Å3": {"Ca": 11.1, "Cu": 9.7, "Ga": 6.8, "Nb": 8.7, "O": 11.4}}, "structure": {"origin_choice": 2, "cell": {"a": 7.462}, "sites": [["Ca", "2a", 0.25, 0.25, 0.25], ["Cu", "6d", 0.25, 0.75, 0.75], ["Ga", "4b", 0, 0, 0], ["Nb", "4c", 0.5, 0.5, 0.5], ["O", "24h", 0.0538, 0.5728, 0.7495]], "relaxed_in": "r²SCAN+U (U = 3 eV on Cu)", "starting_structure": "a calculated one from the Materials Project"}, "ground_state": {"method": "r²SCAN+U", "program": "our DFT code", "energy_above_hull_meV_per_atom": 39, "magnetic_order": "antiferromagnetic"}, "notes_on_the_results": {"notes": ["The remaining notes are on the crystal's structure and ground state.", "Learned potentials relaxed some other structures of this formula and put them higher, and DFT didn't calculate them, so one may still be lower."]}, "run_times": {"this_property": ["Our DFT code, r²SCAN+U single point with Bader charges (40 atoms, 5×5×5 k-mesh, spin-polarised): 79 s on 16 vCPUs (Intel Xeon)."]}}